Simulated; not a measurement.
{"fragment": "Ru(EtCp)", "formula": "RuC7H9", "abbreviations": {"EtCp": "ethylcyclopentadienyl, C7H9"}, "face": "Ru(10-11)", "about": "Part of a network of reactions for the thermal atomic layer deposition of Ru on itself. The slab was cut from the crystal at rev-vdW-DF2's lattice (a = 2.711, c = 4.276 Å), and is 6.5 Å thick, with its lowest 50% of atoms held. In rev-vdW-DF2 its surface energy is 10% above that of the lowest face that was tried, (0001). In rev-vdW-DF2's tests of this slab with Cl, CO and an adatom, a finer k-mesh than the energies' moved an energy of adsorption by up to 0.02 eV (1.0%), a wider cell (where the site was the same) by 0.008 eV (0.4%), and more held layers by 0.09 eV (4.8%), where the percentages are of those energies' mean size.", "method": "Plane-wave PAW DFT. rev-vdW-DF2 made the structures and vibrations, from starts that learned potentials proposed, and r²SCAN+rVV10, optB88-vdW and RPBE are single points on those structures. optB88-vdW is close kin to rev-vdW-DF2, so their agreement shows little, and RPBE has no dispersion, so it binds large fragments too weakly. A star marks what is adsorbed. Each fragment is alone in its cell on a clean face, where a film that grows is crowded and rough. Energies are electronic, with no zero-point energy unless they say so. The slab is Ru56, with its lowest 28 atoms held, in a cell of 0.93 nm² by 25 Å, with a dipole correction. Its k-mesh is 2×2 shifted for structures and 3×3 for energies, which are extrapolated from a Gaussian smearing of 0.2 eV. Each energy had a search for lower electronic states. rev-vdW-DF2's also tested for a magnet, and the other methods have spin only where it found one. Free molecules and solids were relaxed in rev-vdW-DF2 too, in cells and meshes of their own, and each method has one cutoff for them and the slab. Atoms count as bonded within 1.22 times the sum of their covalent radii plus 0.1 Å, and hollows of different stacking aren't told apart. Wavenumbers are with the slab held still, so by the reduced mass the stretch of a bond to one of its atoms is too low, by up to about half where that atom is much the lighter.", "search": "The learned potential PET-MAD relaxed 112 starts, which were made by docking it at random sites. It then tried 96 changes to the lowest. Another learned potential relaxed 144 more starts. DFT relaxed 4 of the proposed structures.", "known_errors": ["Against 9 binding energies of H, O and small molecules on Ru, Rh and Ir, derived from measurements, the mean absolute error was 0.33 eV (29% of the mean size) in rev-vdW-DF2, 0.49 (43%) in r²SCAN+rVV10, 0.33 (29%) in optB88-vdW and 0.29 (25%) in RPBE. In rev-vdW-DF2, all of them were too strong. RPBE's error is mostly that of NH₃ and two alkanes, which it binds too weakly or not at all. In rev-vdW-DF2, 7 differences between them of over 0.2 eV (0.61 on average) were 25% off, and 100% had the right sign. So rev-vdW-DF2 missed our pass mark (0.2 eV and 25%, with differences under 50% off and 85% right in sign). Trends between faces are barely tested. No measured case had a halogen, a precursor or a large ligand, or was on Mo or a compound.", "In all 26 whole reactions that were checked against tabulated enthalpies (of metal halides, carbonyls and RuO₄), all four methods put the way from the gaseous precursor to the film too far uphill, by a mean 1.6 to 1.9 eV a molecule (47% to 57% of the mean size). Their spread doesn't show this error, and how it's shared among the steps is unknown.", "A random 75 early fragments were searched again, about three times as hard and from another seed. In rev-vdW-DF2 that found a state over 0.1 eV lower (3% of a mean formation energy) in 6 of them, by at most 0.8 eV. The larger ones among them had had about 50 to 65 starts on PET-MAD, where later ones have 112."], "first_starts_that_became_something_else_on_PET-MAD": {"Ru(cyclo[C(CH2CH3)CHCCHCH])* + H*": 2}, "formation_energy_eV": {"reaction": "Ru(solid) + 7 CH4(g) → Ru(EtCp)* + 9.5 H2(g)", "rev-vdW-DF2": 5.2, "r²SCAN+rVV10": 5.8, "optB88-vdW": 5.12, "RPBE": 7.19, "range": "2.07 eV, 36% of their mean size (0.68 eV without RPBE)", "signs": "agree"}, "in_rev-vdW-DF2": {"bonded": "Ru to 4 Ru", "bonds_to_the_slab_Å": {"Ru1–Ru(s)": [2.48, 2.5, 2.6, 2.6]}, "own_bonds_Å": {"C2–C6": 1.52, "Ru1–C9": 2.32, "C6–C9": 1.5, "Ru1–C10": 2.27, "C9–C10": 1.44, "Ru1–C12": 2.25, "C10–C12": 1.43, "Ru1–C14": 2.26, "C12–C14": 1.43, "Ru1–C16": 2.29, "C9–C16": 1.43, "C14–C16": 1.43}, "bader_charge_e": 0.08, "bader_charges_e": {"Ru1": 0.24, "C2": 0.02, "C6": 0.07, "C9": -0.08, "C10": -0.11, "C12": -0.1, "C14": -0.1, "C16": -0.11}, "work_function_eV": {"clean": 5.2, "with_it": 4.18}, "d_band_centre_of_the_bonded_atoms_when_clean_eV": -1.38, "largest_move_of_a_slab_atom_Å": 0.1, "wavenumbers_cm-1": "41 51 58 84 98 114 147 186 222 278 300 323 346 417 563 568 611 739 784 790 812 834 867 886 968 1009 1026 1032 1042 1049 1188 1215 1233 1295 1325 1341 1359 1384 1395 1406 1435 1457 2728 2894 2918 2963 3021 3134 3139 3146 3155", "poses_and_their_eV_above_it_on_the_structures_mesh": [["Ru to 4 Ru", 0.0], ["Ru to 4 Ru", 0.02], ["Ru to 4 Ru", 0.05]], "structure_Å": "Ru1 0.00 0.00 1.57; C2 3.78 -0.20 3.18; H3 4.73 -0.73 3.12; H4 3.87 0.61 3.93; H5 3.62 0.33 2.21; C6 2.62 -1.14 3.49; H7 2.77 -1.57 4.50; H8 2.64 -2.00 2.79; C9 1.26 -0.51 3.44; C10 0.02 -1.22 3.48; H11 -0.09 -2.30 3.47; C12 -1.05 -0.27 3.54; H13 -2.11 -0.50 3.58; C14 -0.47 1.04 3.52; H15 -1.01 1.98 3.55; C16 0.95 0.89 3.46; H17 1.67 1.70 3.41; Ru(s) 1.30 1.36 -0.23; Ru(s) 1.31 -1.33 -0.24; Ru(s) -1.36 1.45 0.05; Ru(s) -1.36 -1.42 0.06"}, "run_times": ["a search for a fragment's poses with the learned potential PET-MAD (73 atoms): 684 s on 16 vCPUs (AMD EPYC).", "relaxations with a learned potential, and not DFT (73 atoms): 31 s on one shared H100.", "rev-vdW-DF2 relaxation of a slab, 5 runs (56 to 73 atoms): 27 to 332 s each on 16 vCPUs (AMD EPYC, Intel Xeon).", "rev-vdW-DF2 single point on a slab, with a search for lower electronic states, 3 runs (56 to 73 atoms): 19 to 386 s each on 16 vCPUs (AMD EPYC, Intel Xeon).", "r²SCAN+rVV10 single point on a slab, with a search for lower electronic states, 2 runs (56 to 73 atoms): 107 to 145 s each on 16 vCPUs (AMD EPYC).", "optB88-vdW single point on a slab, with a search for lower electronic states, 2 runs (56 to 73 atoms): 68 to 112 s each on 16 vCPUs (Intel Xeon).", "RPBE single point on a slab, with a search for lower electronic states, 2 runs (56 to 73 atoms): 29 to 68 s each on 16 vCPUs (AMD EPYC, Intel Xeon).", "rev-vdW-DF2 force constants of an adsorbate by finite differences in the DFT code, 3 runs (73 atoms): 459 to 658 s each on 16 vCPUs (AMD EPYC, Intel Xeon)."]}